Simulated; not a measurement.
{"formula": "Mn3Co", "space_group": "P4/mmm", "property": "optical response and colour of a metal", "method": {"name": "r²SCAN", "program": "dft", "known_error": "In our tests on 21 metals, its reflectance near 633 nm missed the measured one by 4 percentage points in the median, but by 19 to 28 in copper, TiN and AuAl₂, and in an earlier test by 38 in VN."}, "notes": ["The spectrum is that of independent particles, without local fields or spin–orbit coupling. The free electrons' damping isn't calculated, but taken as 0.1 eV. The transitions between bands are smeared by 0.1 eV, and their lifetimes, which would smooth peaks and dips, are left out.", "A reflectance is a flat surface's at normal incidence, and the colour is that of its mirror reflection in daylight. They and ε are means over polarisations. The film is free-standing and has that mean ε, and the sunlight is AM1.5G. The sphere is far smaller than the wavelength, and a value for a range is a mean over photon energy.", "These are the figures of the magnetic order that is given, and can change much with that order. The plasma energy and colour can be far off if the moments are false.", "The lowest plasmon is taken as the first energy at which ε₁ rises through zero with an ε₂ under 2, or under 5 if that zero is sharp. The strongest peak of energy loss can lie far higher. Over 8 eV ε₁ often grazes zero, so the plasmon can be many eV wide, and another zero could have counted. Its energy hasn't been tested against measurement.", "The remaining notes are on the crystal's structure and ground state.", "r²SCAN puts the magnetic metals Cr, Fe and Co too low in energy beside many of their compounds, so one that has been made can seem unstable, most of all where that element is among its competing phases.", "r²SCAN can give a metal moments that are too large, or that the real one lacks, and can choose the wrong order.", "r²SCAN's large moments on Mn made several metals' volumes over 5% too large in our tests."], "caution": "The crystal's structure or ground state is in some doubt; see the notes after the results.", "values": {"unscreened_plasma_energy_of_free_electrons_eV": 3.65, "least_unscreened_plasma_energy_over_polarisations_eV": 3.52, "polarisation_of_plasmon_and_onset": "none, as they are those of the mean ε", "lowest_plasmon_eV": 14.63, "interband_onset_eV": null, "reflectance_percent": {"450 nm": 57, "550 nm": 54, "633 nm": 53, "650 nm": 52}, "permittivity_at_633_nm": {"ε1": 11, "ε2": 25}, "interband_ε2": {"0.5 eV": 30, "0.75 eV": 16, "1 eV": 24, "1.25 eV": 26, "1.5 eV": 22, "2 eV": 26, "3 eV": 18, "5 eV": 6.9}, "colour_CIELAB": {"L*": 79, "a*": -1, "b*": -2, "C*": 2}, "sunlight_absorbed_by_an_opaque_piece_percent": 46, "daylight_through_a_10_nm_film_percent": 16, "width_of_hyperbolic_range_eV": 0.0, "absorption_of_a_small_sphere_in_water_um2_per_um3": {"400 to 700 nm": 10, "700 to 1350 nm": 4.3}, "mean_interband_ε2_from_800_to_2500_nm": 23}, "structure": {"cell": {"a": 4.049, "c": 3.153}, "sites": [["Mn", "1a", 0, 0, 0], ["Mn", "2e", 0, 0.5, 0.5], ["Co", "1c", 0.5, 0.5, 0]], "relaxed_in": "r²SCAN", "starting_structure": "a calculated one from the Alexandria database"}, "ground_state": {"method": "r²SCAN", "program": "dft", "energy_above_hull_meV_per_atom": 73, "magnetic_order": "ferrimagnetic"}, "notes_on_the_results": {"notes": ["The free electrons' plasma energy is 3.65 eV (3.7 across c and 3.5 along c). The mean ε₁ first rises through zero at 0.72 eV, but with an ε₂ of 20 that is too damped to count as a plasmon. The lowest zero that is sharp, or has little loss, is the plasmon at 14.63 eV.", "Up to 8 eV, the mean ε₂ of the transitions between bands has local peaks of 31 at 1.2 eV and 28 at 2.4 eV. It is already over 1 at 0.3 eV, the lowest energy that is looked at, so no onset is given. A clear window, in which it stays under 1 just above the plasmon, is looked for only where the plasmon lies under 5 eV.", "The absorption of a small sphere of it in water has no strong, clear peak between 0.5 and 5 eV, but rises to 78 μm² per μm³ by 5 eV. The sphere's plasmon needs ε₁ near −3.5 and a small ε₂.", "From 2.52 eV to 2.66 eV, ε₁ is negative for one polarisation and positive for another, and that is the widest of several such stretches. But to count as hyperbolic it has to be larger in size than ε₂ in both, and no such range is 0.05 eV wide. Within that stretch it comes nearest at 2.55 eV, where ε is 1.2 + 24i across c and −1.6 + 28i along c.", "The remaining notes are on the crystal's structure and ground state.", "The crystal's relaxation moved far from the starting structure.", "The crystal's relaxation began in space group Cmmm with 4 atoms in the primitive cell, and ended within 0.03 Å of the higher symmetry of space group P4/mmm.", "Another structure of this formula, one from the Materials Project in space group Cmcm, lies 9 meV per atom below the crystal."]}, "run_times": {"this_property": ["r²SCAN single point with independent-particle optics (4 atoms, 4,056 k-points, 2,028-point k-mesh for the optics, 73 bands, k·p interpolation between the k-points, spin-polarised): 82 s on 4 vCPUs (AMD EPYC)."]}}